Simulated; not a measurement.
{"formula": "ZrFe4B", "space_group": "P6/mmm", "property": "magnetocrystalline anisotropy and orbital moments", "method": {"name": "r²SCAN with spin–orbit coupling, in the projected form, by second variation, summed by tetrahedra, without the spins' canting", "program": "dft", "known_error": "On 20 ferromagnetic metals in our tests, given their measured structures and orders, it had the measured easy direction for 16 and the anisotropy constant within a factor of two for 10, but another order can reverse its sign. r²SCAN has no unique form for spins that can tilt. On 60 random magnets with small cells, in the DFT code but with smearing, older PAW data and coarser k-meshes, the spin–orbit part in its multicollinear form, which we trust less, differed from the projected form's by a median of 21%, and had the other sign for 6."}, "notes": ["The anisotropy is for 0 K, and includes the dipolar energy. We haven't tested the orbital moments against measurements.", "An element's sites are numbered as they come in the structure.", "The remaining notes are on the crystal's structure and ground state.", "r²SCAN puts the magnetic metals Cr, Fe and Co too low in energy beside many of their compounds, so one that has been made can seem unstable, most of all where that element is among its competing phases.", "r²SCAN can give a metal moments that are too large, or that the real one lacks, and can choose the wrong order."], "caution": "The crystal's structure or ground state is in some doubt; see the notes after the results.", "structure": {"cell": {"a": 4.924, "c": 7.02}, "sites": [["Zr", "1a", 0, 0, 0], ["Zr", "1b", 0, 0, 0.5], ["Fe", "2c", "1/3", "2/3", 0], ["Fe", "6i", 0.5, 0, 0.2843], ["B", "2d", "1/3", "2/3", 0.5]], "relaxed_in": "r²SCAN", "starting_structure": "a calculated one from the Alexandria database"}, "values": {"anisotropy_constant_MJ_per_m3": -0.37, "anisotropy_energy_meV_per_magnetic_atom": -0.042, "easy_plane_at_right_angles_to": "c", "direction_is_clear_of_the_k_point_error": true, "field_that_turns_it_out_of_the_plane_T": 0.72, "spin_magnetisation_T": 1.28, "orbital_moments_μB": {"spins along c": {"Zr1": -0.021, "Zr2": -0.021, "Fe1": 0.043, "Fe2": 0.05}, "spins along a": {"Zr1": -0.019, "Zr2": -0.027, "Fe1": 0.049, "Fe2": 0.047}}}, "ground_state": {"method": "r²SCAN", "program": "dft", "energy_above_hull_meV_per_atom": 140, "magnetic_order": "ferrimagnetic", "kind_of_order_is_decided_in_this_method": false}, "notes_on_the_results": {"notes": ["Spin–orbit coupling is added to the collinear state by second variation. In r²SCAN the spin moments within atomic spheres are Zr1 −0.49, Zr2 −0.50, Fe1 2.72, Fe2 2.17, B −0.14 μB. The magnetic atoms are taken to be those of Fe1 and Fe2.", "The spins lie in the plane at right angles to c. Along c they cost 0.042 meV per magnetic atom more, so K = −0.366 MJ/m³, to within about 0.028 from the k-points and how they are summed.", "In meV per magnetic atom, the energy along a less that along c is made of −0.051 from spin–orbit coupling in second variation with smearing, −0.004 from removing the smearing and +0.013 from the dipolar fields between the atoms (without a sample's shape). Half the change in each element's spin–orbit energy is Zr −0.010, Fe −0.040, B +0.000. That splits what two elements cause together equally between them, and would add up to the first part if second order were exact.", "Orbital moments are means over a site's atoms, projected on orthogonalised (Löwdin) atomic orbitals, in second variation, and positive where parallel to the atom's spin.", "As a magnet it has no easy axis, and so no magnetic hardness.", "The dipolar part is summed over the spin density of the run without spin–orbit coupling. It leaves out each atom's field on itself, taking an atom to be all the points that lie nearest to it. With touching spheres as the atoms, it would be +0.015 meV per magnetic atom, in place of +0.013.", "In its projected form, r²SCAN sees the spin density only along the direction that is being tested, so a tilt of the spins away from that direction has no exchange field. Symmetry lets the spins cant when they lie along some of these directions. The projected form leaves out the energy of that canting, which can exceed the whole anisotropy, and reverse its sign.", "The finest k-mesh has 3,072 points. The directions' energies are summed on it by tetrahedra, which have no smearing but converge more slowly with the k-mesh. The density, the spin and orbital moments and the elements' shares have a Gaussian smearing of 0.1 eV. The PAW data and the cutoff, of 561 eV, are the defaults of the DFT code.", "The remaining notes are on the crystal's structure and ground state.", "The magnetic order is undecided, since the lowest states are too close to rank with confidence."]}, "run_times": {"this_property": ["r²SCAN single point (12 atoms, 384 k-points, spin-polarised): 22 s on 4 vCPUs (Intel Xeon).", "NumPy and SciPy, dipolar sum over the spin density: 6 s on 4 vCPUs (Intel Xeon).", "r²SCAN single point with force-theorem magnetic anisotropy, continued from the converged state (12 atoms, 384 k-points, 3,072-point k-mesh for the non-self-consistent bands, spin-polarised): 3.3 min on 4 vCPUs (Intel Xeon).", "Together these used 15 vCPU-minutes."]}}